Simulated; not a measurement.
{"step": "CH3CCHC(CH2)O* → CH3CCHCCH2* + O*", "face": "CoAl(110)", "about": "Part of a network of reactions for the thermal atomic layer deposition of CoAl on itself. The slab was cut from the crystal at rev-vdW-DF2's lattice (a = 2.839 Å), and is 6.2 Å thick, with its lowest 50% of atoms held and Al and Co outermost. It's the face that NiAl and RhAl have lowest in rev-vdW-DF2, and its surface energy is 5% above that of CoAl's own lowest, (210), at the middle of the film's range of chemical potentials. In rev-vdW-DF2's tests of this slab with Cl, CO and an adatom, a finer k-mesh than the energies' moved an energy of adsorption by up to 0.02 eV (0.8%), a wider cell (where the site was the same) by 0.006 eV (0.3%), and more held layers by 0.04 eV (1.9%), where the percentages are of those energies' mean size. The clean slab has no moment in rev-vdW-DF2, but r²SCAN+rVV10 has a magnetic state that is 41 meV an atom lower, which isn't used.", "method": "Plane-wave PAW DFT in our DFT code. rev-vdW-DF2 made the structures and vibrations, from starts that learned potentials proposed, and r²SCAN+rVV10, optB88-vdW and RPBE are single points on those structures. optB88-vdW is close kin to rev-vdW-DF2, so their agreement shows little, and RPBE has no dispersion, so it binds large fragments too weakly. A star marks what is adsorbed. Each fragment is alone in its cell on a clean face, where a film that grows is crowded and rough. Energies are electronic, with no zero-point energy unless they say so. The slab is Al32Co32, with its lowest 32 atoms held, in a cell of 0.91 nm² by 22.5 Å, with a dipole correction. Its k-mesh is 2×2 shifted for structures and 3×3 shifted for energies, which are extrapolated from a Gaussian smearing of 0.2 eV. Each energy had a search for lower electronic states. rev-vdW-DF2's also tested for a magnet, and the other methods have spin only where it found one. Wavenumbers are with the slab held still, so by the reduced mass the stretch of a bond to one of its atoms is too low, by up to about half where that atom is much the lighter. Reactants and products are each at their lowest found, and apart, from runs that aren't among those timed here. Atoms count as bonded within 1.22 times the sum of their covalent radii plus 0.1 Å, and hollows of different stacking aren't told apart.", "search": "The learned potential PET-MAD began 18 scans and 40 guesses with the bonds half made, and refined the lowest, which it also tried at 24 other places. Another learned potential climbed from 32 copies of the lowest tops. DFT tried 3 of the lowest paths, and a lower one may exist. Moves between sites and conformers are taken to be faster than the step. One calculator jumped between all these structures, which is the likely cause of any warning on its trajectory's energy.", "known_errors": ["Against 15 barriers of small molecules on Ru, Rh, Ir and NiAl, derived from measurements (three are those of functionals that match molecular beams, one of them RPBE), the mean absolute error was 0.41 eV (46% of the mean size) in rev-vdW-DF2, 0.50 (55%) in r²SCAN+rVV10, 0.35 (39%) in optB88-vdW and 0.16 (18%) in RPBE. On average rev-vdW-DF2 put the 7 from the gas 0.56 eV (77%) too low, the 5 splittings on the surface 0.29 eV (31%) too low and the 3 recombinations 0.28 eV (22%) too high. In rev-vdW-DF2, 29 differences between them of over 0.2 eV (0.87 on average) were 58% off, and 86% had the right sign. So rev-vdW-DF2 missed our pass mark (0.2 eV and 25%, with differences under 50% off and 85% right in sign). RPBE met it. Trends between faces are barely tested. No measured case had a halogen, a precursor or a large ligand, or was on Mo or a silicide.", "A random 162 steps were searched again on PET-MAD alone, about three times as hard and from another seed. In rev-vdW-DF2 its top was over 0.1 eV lower (about 14% of a typical barrier) in 24, and that much higher in 11. Only 10 of the lower ones were converged saddles that lead to the products, and those were at most 0.5 eV lower.", "As a test of the program alone, VASP made r²SCAN+rVV10 single points on the same structures for 1099 steps of smaller fragments without spin. Its barriers differed from our DFT code's by a mean 0.004 eV (0.6% of their mean size), and by at most 0.03."], "outcome": "The top is a saddle that was converged on DFT's forces, with a negative curvature along its mode. DFT relaxations from its two sides gave the structures before and after it. Those could stop at 0.05 eV/Å, so either may be a shelf and no true minimum.", "top_above_the_reactants_eV": {"rev-vdW-DF2": 0.54, "r²SCAN+rVV10": 0.66, "optB88-vdW": 0.52, "RPBE": 0.61, "range": "0.14 eV, 24% of their mean size (0.14 eV without RPBE)"}, "reaction_energy_eV": {"rev-vdW-DF2": -0.65, "r²SCAN+rVV10": -0.66, "optB88-vdW": -0.71, "RPBE": -0.67, "range": "0.06 eV, 9% of their mean size (0.06 eV without RPBE)", "signs": "agree"}, "rates": {"about": "By transition-state theory, at kT/h over the highest in free energy of the top and the two sides, with no tunnelling, diffusion or count of equivalent paths. Where two fragments meet, a constant is per site, and is to be multiplied by both coverages. The adsorbate's atoms vibrate harmonically on a rigid slab, with imaginary modes and those under 50 cm⁻¹ raised to that, which understates the entropy of what is loosely bound.", "°C": [200, 300, 400], "forward": {"rev-vdW-DF2_zero_point_change_to_the_top_eV": -0.1, "rev-vdW-DF2_prefactor_over_the_top_at_300_°C_per_s": "1.1e+13", "log10_rate_constant_per_s": {"rev-vdW-DF2": [8.4, 9.3, 9.9], "r²SCAN+rVV10": [7.0, 8.1, 8.9], "optB88-vdW": [8.6, 9.4, 10.0], "RPBE": [7.6, 8.6, 9.3], "range": [1.6, 1.3, 1.1], "range_without_RPBE": [1.6, 1.3, 1.1]}}, "backward": {"rev-vdW-DF2_zero_point_change_to_the_top_eV": -0.05, "rev-vdW-DF2_prefactor_over_the_top_at_300_°C_per_s": "3.8e+12", "log10_rate_constant_per_s": {"rev-vdW-DF2": [0.4, 2.6, 4.1], "r²SCAN+rVV10": [-1.0, 1.4, 3.1], "optB88-vdW": [0.0, 2.2, 3.8], "RPBE": [-0.6, 1.7, 3.4], "range": [1.4, 1.2, 1.0], "range_without_RPBE": [1.4, 1.2, 1.0]}}}, "in_rev-vdW-DF2": {"apart": {"CH3CCHC(CH2)O*": "C to 1 Co; C to 1 Al and 1 Co (×2); O to 1 Al and 1 Co; C to 1 Al", "CH3CCHCCH2*": "C to 1 Co; C to 1 Al and 2 Co; C to 1 Al; C to 1 Al and 1 Co", "O*": "O to 2 Al and 1 Co"}, "along_the_path": {"before": {"eV_against_the_top_on_the_structures_mesh": -0.24, "parting_C4–O5_Å": 1.42, "bonded": "C to 1 Al and 1 Co (×2); C to 1 Co; O to 2 Al and 1 Co"}, "top": {"eV_against_the_top_on_the_structures_mesh": 0.0, "parting_C4–O5_Å": 1.75, "bonded": "C to 1 Al and 1 Co (×2); C to 1 Co; O to 2 Al and 1 Co"}, "after": {"eV_against_the_top_on_the_structures_mesh": -0.85, "parting_C4–O5_Å": 3.22, "bonded": "C to 1 Al and 1 Co (×3); H to 1 Co; O to 2 Al and 1 Co"}}, "at_the_top": {"bonds_to_the_slab_Å": {"C1–Co(s)": [2.23], "C1–Al(s)": [2.24], "C4–Co(s)": [1.87], "O5–Al(s)": [1.89, 1.92], "O5–Co(s)": [2.01], "C8–Co(s)": [1.94], "C8–Al(s)": [2.43]}, "own_bonds_Å": {"C1–C4": 1.46, "C4–O5": 1.75, "C4–C6": 1.43, "C6–C8": 1.4, "C8–C9": 1.52}, "bader_charge_e": -2.16, "bader_charges_e": {"C1": -0.47, "C4": -0.06, "O5": -1.29, "C6": -0.1, "C8": -0.36, "C9": 0.01}, "work_function_eV": {"clean": 5.0, "with_it": 4.35}, "d_band_centre_of_the_bonded_atoms_when_clean_eV": -0.72, "largest_move_of_a_slab_atom_Å": 0.14, "wavenumbers_cm-1": "420i 88 123 154 192 250 270 326 349 382 394 430 462 493 542 586 780 874 944 956 984 1015 1077 1206 1257 1330 1341 1397 1411 1422 2711 2879 2941 2965 2970 3001", "structure_Å": "C1 0.00 0.00 1.68; H2 -0.47 0.62 2.46; H3 1.11 0.05 1.82; C4 -0.54 -1.34 1.50; O5 0.81 -2.39 1.11; C6 -1.50 -2.09 2.26; H7 -1.65 -1.81 3.32; C8 -2.12 -3.23 1.75; C9 -2.95 -4.00 2.76; H10 -2.80 -5.08 2.66; H11 -4.03 -3.83 2.59; H12 -2.73 -3.70 3.79; Al(s) -1.26 0.76 -0.01; Co(s) 1.19 0.62 -0.10; Co(s) -0.38 -1.63 -0.33; Al(s) 2.18 -1.70 0.00; Al(s) 0.46 -3.98 0.10; Al(s) -2.85 -1.62 0.08; Co(s) -1.99 -3.89 -0.07"}}, "run_times": ["a search for a fragment's poses with the learned potential PET-MAD (76 atoms): 699 s on 16 vCPUs (AMD EPYC).", "a search for a step's saddles with the learned potential PET-MAD (76 atoms): 963 s on 16 vCPUs (AMD EPYC).", "rev-vdW-DF2 search for a saddle and its ends in our DFT code, with the learned potential PET-MAD choosing the steps (76 atoms): 575 s on 16 vCPUs (AMD EPYC).", "rev-vdW-DF2 relaxation of a slab in our DFT code (64 atoms): 17 s on 16 vCPUs (AMD EPYC).", "rev-vdW-DF2 single point on a slab in our DFT code, with a search for lower electronic states, 3 runs (64 to 76 atoms): 11 to 399 s each on 16 vCPUs (AMD EPYC).", "r²SCAN+rVV10 single point on a slab in our DFT code, with a search for lower electronic states, 2 runs (64 to 76 atoms): 62 to 93 s each on 16 vCPUs (AMD EPYC).", "optB88-vdW single point on a slab in our DFT code, with a search for lower electronic states, 2 runs (64 to 76 atoms): 23 to 37 s each on 16 vCPUs (AMD EPYC).", "RPBE single point on a slab in our DFT code, with a search for lower electronic states, 2 runs (64 to 76 atoms): 15 to 28 s each on 16 vCPUs (AMD EPYC).", "searches for saddles and their ends with a learned potential, and not DFT (76 atoms): 18 s on one shared H100.", "rev-vdW-DF2 force constants of an adsorbate by finite differences in our DFT code, 2 runs (76 atoms): 245 to 315 s each on 16 vCPUs (AMD EPYC)."]}